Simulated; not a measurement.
{"formula": "AgPbScF6", "space_group": "P-31c", "property": "electric field gradients and quadrupole couplings", "method": {"name": "r²SCAN", "program": "dft", "known_error": "In our tests on 74 crystals, 83 quadrupole couplings of various elements lay typically 10% from the measured ones, and within 25% four times in five, though small ones can be far off."}, "notes": ["The gradients are for atoms at rest. Vzz is the tensor's principal value of largest size. A coupling is the size of eQVzz/h, for the isotope's tabulated quadrupole moment Q (Stone, IAEA, INDC(NDS)-0833, 2021).", "Spin–orbit coupling is left out, which can move the gradients at and beside Pb. In our tests it moved some heavy elements' by next to nothing, and Bi's in Bi₂Se₃ by over half.", "We haven't compared a gradient at Pb with measurement, so the known error doesn't cover it.", "The remaining notes are on the crystal's structure and ground state.", "r²SCAN puts Cu's and Ag's filled d levels too high, so such a compound's gap is typically 1 to 2 eV too narrow, and can close.", "With spin–orbit coupling a gap in r²SCAN is usually too narrow, so it needn't be nearer the real one than the gap without."], "structure": {"cell": {"a": 5.876, "c": 9.986}, "sites": [["Ag", "2c", "1/3", "2/3", 0.25], ["Pb", "2b", 0, 0, 0], ["Sc", "2d", "2/3", "1/3", 0.25], ["F", "12i", 0.055, 0.3757, 0.6359]], "relaxed_in": "r²SCAN", "starting_structure": "a calculated one from the Alexandria database"}, "values": {"sites": {"Ag": {"Vzz_1e21_V_per_m2": 3.64, "asymmetry": 0.0}, "Pb": {"Vzz_1e21_V_per_m2": 2.98, "asymmetry": 0.0}, "Sc": {"Vzz_1e21_V_per_m2": 0.55, "asymmetry": 0.0, "Vzz_axis": "along c", "isotope": "45Sc", "quadrupole_coupling_size_MHz": 2.91, "highest_NQR_line_MHz": 0.623}, "F": {"Vzz_1e21_V_per_m2": -4.1, "asymmetry": 0.65}}}, "ground_state": {"method": "r²SCAN", "program": "dft", "energy_above_hull_meV_per_atom": 48, "magnetic_order": "none"}, "run_times": {"this_property": ["r²SCAN single point with electric field gradients (18 atoms, 196 k-points): 28 s on 4 vCPUs (Intel Xeon)."]}}